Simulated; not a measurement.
{"formula": "AgIn2Ga", "space_group": "Amm2", "property": "electric field gradients and quadrupole couplings", "method": {"name": "r²SCAN", "program": "dft", "known_error": "In our tests on 74 crystals, 83 quadrupole couplings of various elements lay typically 10% from the measured ones, and within 25% four times in five, though small ones can be far off."}, "notes": ["The gradients are for atoms at rest. Vzz is the tensor's principal value of largest size. A coupling is the size of eQVzz/h, for the isotope's tabulated quadrupole moment Q (Stone, IAEA, INDC(NDS)-0833, 2021). A site's number counts its element's sites in the structure's order.", "Spin–orbit coupling is left out, which can move the gradients at and beside In. In our tests it moved some heavy elements' by next to nothing, and Bi's in Bi₂Se₃ by over half.", "At Ag, In1 and In2, a coarser mesh of k-points may change the gradient by up to a quarter, or by 0.04 × 10²¹ V/m² where it is small."], "caution": "The crystal's structure or ground state is in some doubt; see the notes after the results.", "values": {"sites": {"Ag": {"Vzz_1e21_V_per_m2": 3.68, "asymmetry": 0.37}, "In1": {"Vzz_1e21_V_per_m2": -5.07, "asymmetry": 0.03, "isotope": "115In", "quadrupole_coupling_size_MHz": 94.6, "highest_NQR_line_MHz": 15.8}, "In2": {"Vzz_1e21_V_per_m2": -3.87, "asymmetry": 0.16, "isotope": "115In", "quadrupole_coupling_size_MHz": 72.2, "highest_NQR_line_MHz": 12.0}, "Ga": {"Vzz_1e21_V_per_m2": 3.29, "asymmetry": 0.03, "Vzz_axis": "along b", "isotope": "69Ga", "quadrupole_coupling_size_MHz": 13.6, "highest_NQR_line_MHz": 6.81}}}, "structure": {"cell": {"a": 4.3, "b": 4.091, "c": 9.995}, "sites": [["Ag", "2a", 0, 0, 0], ["In", "2a", 0, 0, 0.2797], ["In", "2b", 0.5, 0, 0.5603], ["Ga", "2b", 0.5, 0, 0.8382]], "relaxed_in": "r²SCAN", "starting_structure": "a calculated one from the Alexandria database"}, "ground_state": {"method": "r²SCAN", "program": "dft", "energy_above_hull_meV_per_atom": 75, "magnetic_order": "none"}, "notes_on_the_results": {"notes": ["By Löwdin's projections, Ga's p orbital along the axis of Vzz holds 0.68 electrons, and the two across it 0.79 each on average. These counts move charge from anions to cations, so they compare only between sites with like neighbours, and to about 0.03 electron. In our tests an imbalance of under 0.2 electron followed the gradient poorly.", "The remaining notes are on the crystal's structure and ground state.", "The crystal's relaxation moved far from the starting structure."]}, "run_times": {"this_property": ["r²SCAN single point with electric field gradients, 2 runs (4 atoms): 20 s (4,680 k-points) and 39 s (11,232 k-points) on 16 vCPUs (AMD EPYC).", "r²SCAN single point (4 atoms, 2,352 k-points): 43 s on 4 vCPUs (AMD EPYC).", "Together these used 19 vCPU-minutes."]}}